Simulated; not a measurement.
{"subject": "Diffusion of Cl in place of Al, with one Al vacancy, along the coincidence interface of Al3Sc(111) with two sheets of graphene", "series": ["Vacancies, alone or with a guest, diffusing along the coincidence interface of Al3Sc(111) with two sheets of graphene, in which the moving element changes", "Diffusion of Cl in place of Al, with one Al vacancy, along interfaces of Al3Sc (L12), in which the liner or cap changes"], "method": "Plane-wave PAW r²SCAN+rVV10, at a cutoff of 390 eV, with no spin–orbit coupling, zero-point energy, tunnelling or entropy. The periodic cell has 136 sites and one defect, 10.0 Å from its images. Its size is fixed, as are the atoms at its second interface, 15.6 Å away through the Al3Sc and 7.0 Å on the other side. The sheets were kept from sliding as a whole. The perfect crystal's cell has 108 sites, and meshes that are about as dense. A learned potential proposed the defect's forms and the hops between them, some of several atoms at once, from 4.5 Å into the Al3Sc, where heights are negative, to 1.0 Å beyond the interface. The guest wasn't tried on the sites of the C or inside that, where it may lie lower. An optimiser of ours then relaxed on r²SCAN+rVV10's forces the forms that might be lowest, and the forms and saddles of the lowest routes, aiming at 0.03 eV/Å, on 4 k-points and with a Gaussian smearing of 0.25 eV. Those runs had no spin. It passed by those of the host's hops that the potential, corrected by the case's DFT results, put about 0.3 eV or more under their route's top. For some lesser hop it found only a path that stays under the route's top, and no saddle. Hops in which atoms pass from site to site in a ring round the cell, or that take an antisite about half its width from the rest of the defect, were left out. Each relaxed hop was traced from end to end, in steps that move no atom by more than about 1 Å, so a short one may have no points but its ends and its top. No frequencies were calculated. Each energy is a single point on 28 k-points, with a search for lower electronic states, extrapolated from a smearing of 0.15 eV. There the program solves a few k-points and interpolates to the rest, and the search's trials take a coarser mesh. The other methods are such single points on r²SCAN+rVV10's deciding structures, on 28 k-points, scaled to their own volume of Al3Sc: rev-vdW-DF2 (390 eV, lengths × 1.0035) and RPBE+D4 (390 eV, lengths × 0.9961). Lengths, charges and moments are r²SCAN+rVV10's. A route is a chain of hops that carries Cl on without end, at least partly along the named direction, and its migration barrier is its highest point over that defect's lowest form. A guest and its vacancy or extra atom travel together, within about half the cell's width, so routes on which they part are left out. Of the host's atoms only Al was sent from site to site, so forms and routes with antisites weren't sought, though any that turned up count. They could raise or lower the barrier. Each migration barrier counts from the lowest state in its own cell, so where the interface binds the mover it can have a higher one than the crystal and still carry more.", "known_errors": "In random cases without a gap, a second search, twice as hard and on another potential, changed the easiest direction's value by 0.03 eV on average (2% of the mean value), and by over 0.1 eV in 4 of 32, and the other direction's by 0.02 eV on average (1% of the mean value), and by over 0.1 eV in 3 of 32. In tests, mostly of metals' grain boundaries, a new search in a cell of about twice the area changed the easiest direction's value by 0.15 eV on average (8% of the mean value), and by over 0.1 eV in 7 of 12, and the other direction's by 0.13 eV on average (6% of the mean value), and by over 0.1 eV in 3 of 11. One ordered boundary or interface at 0 K isn't a real one, which is more disordered and has many routes. ", "lab_check": "This sort missed its lab check, of activation energies along wires' interfaces. Differences between liners or caps were off by 0.39 eV, or 128% of their measured size. Real liners and caps are often amorphous, and ours are crystals.", "clean_interface": {"method": "r²SCAN+rVV10", "surface_cells_of_wire_and_partner": [3, 16], "angle_between_their_shortest_lattice_vectors_deg": 30.0, "wire_strain_percent": 0, "partner_principal_strains_percent": [1.8, 1.8], "wire_thickness_A": 15.6, "partner_thickness_A": 7.0, "wire_atoms_in_a_full_layer": 12, "wire_atoms_added_at_the_interface": 0, "wires_outer_layers": [{"atoms": 12, "spacing_from_the_partners_first_layer_A": 3.65}], "pairs_across_the_interface": {"Al-C": {"shortest_A": 3.61}, "Sc-C": {"shortest_A": 3.73}}, "work_of_separation_J_m2": 0.34, "work_of_parting_one_layer_within_the_wire_J_m2": 2.62, "found_by": "learned potentials' searches over translations and the number of the wire's formula units, with the lowest forms relaxed in r²SCAN+rVV10. The orientation and termination were chosen, and the interface was kept sharp."}, "doubts": ["Some of these results are doubtful; see the notes after them."], "in_the_perfect_crystal": [{"defect": "Cl in place of Al, with one Al vacancy", "searched": {"PET-MAD": {"starts": 30, "forms": 9, "paths": 27}, "r²SCAN+rVV10": {"forms": 3, "paths": 2, "further_tops_looked_at": 2}}, "forms": [{"form": "A", "Cl": {"neighbours_A": {"Sc": [2.51, 2.52], "Al": [2.61, 2.62]}, "next_atom_beyond_those_A": 3.21, "Voronoi_volume_A3": 21.5, "from_the_nearest_Al_site_A": 1.4, "Bader_charge_e": -0.98}, "emptiest_Al_site_before_it_was_emptied": {"neighbours_A": {"Sc": [2.89, 2.89, 2.89, 2.89], "Al": [2.89, 2.89, 2.89, 2.89, 2.89, 2.89, 2.89, 2.89]}, "next_atom_beyond_those_A": 4.08, "Voronoi_volume_A3": 17.0}, "nearest_atom_to_that_site_now_A": 1.48, "Cl_to_that_A": 1.48, "over_the_lowest_form_eV": {"r²SCAN+rVV10": 0.0}}, {"form": "B", "Cl": {"neighbours_A": {"Al": [2.76, 2.8, 2.81, 2.89, 3.21, 3.24, 3.24, 3.28], "Sc": [2.8, 2.8, 2.85, 2.86]}, "next_atom_beyond_those_A": 3.66, "Voronoi_volume_A3": 17.9, "from_the_nearest_Al_site_A": 0.38, "Bader_charge_e": -1.01}, "emptiest_Al_site_before_it_was_emptied": {"neighbours_A": {"Sc": [2.89, 2.89, 2.89, 2.89], "Al": [2.89, 2.89, 2.89, 2.89, 2.89, 2.89, 2.89, 2.89]}, "next_atom_beyond_those_A": 4.08, "Voronoi_volume_A3": 17.0}, "nearest_atom_to_that_site_now_A": 2.83, "Cl_to_that_A": 4.16, "over_the_lowest_form_eV": {"r²SCAN+rVV10": 1.05}}], "main_hops": [{"hop": 1, "between_forms": ["A", "B"], "atoms_that_move_A": [["Al", 2.97], ["Cl", 1.73]], "Cl_at_the_top": {"neighbours_A": {"Sc": [2.6, 2.67, 3.16, 3.26], "Al": [2.65, 2.74, 2.99, 3.11, 3.17]}, "next_atom_beyond_those_A": 3.33, "Voronoi_volume_A3": 19.1, "Bader_charge_e": -0.99}, "top_over_its_two_ends_eV": {"r²SCAN+rVV10": [1.59, 0.54]}, "top_over_the_lowest_form_eV": {"r²SCAN+rVV10": 1.59}}], "lowest_route_in_any_direction": {"hops_in_a_repeat": 4, "repeat_A": 4.08, "highest_hop": 1, "migration_barrier_eV": {"r²SCAN+rVV10": 1.59, "rev-vdW-DF2": 1.42, "RPBE+D4": 1.51}}}], "at_the_interface": [{"defect": "Cl in place of Al, with one Al vacancy", "searched": {"PET-MAD": {"starts": 134, "forms": 159, "paths": 643}, "r²SCAN+rVV10": {"forms": 24, "paths": 16, "further_tops_looked_at": 22}}, "forms": [{"form": "A", "Cl": {"height_A": -1.34, "neighbours_A": {"Al": [2.38], "Sc": [2.79, 2.89, 3.17]}, "next_atom_beyond_those_A": 3.31, "Voronoi_volume_A3": 27.2, "from_the_nearest_Al_site_A": 1.4, "Bader_charge_e": -0.93}, "emptiest_Al_site_before_it_was_emptied": {"height_A": -1.79, "neighbours_A": {"Al": [2.83, 2.83, 2.94, 2.94, 2.94, 2.94], "Sc": [2.89, 2.89, 3.02]}, "next_atom_beyond_those_A": 3.89, "Voronoi_volume_A3": 21.3}, "nearest_atom_to_that_site_now_A": 2.16, "Cl_to_that_A": 2.16, "over_the_lowest_form_eV": {"r²SCAN+rVV10": 0.0}}, {"form": "B", "Cl": {"height_A": -1.36, "neighbours_A": {"Al": [2.38], "Sc": [2.78, 2.91, 3.16]}, "next_atom_beyond_those_A": 3.22, "Voronoi_volume_A3": 27.2, "from_the_nearest_Al_site_A": 1.38, "Bader_charge_e": -0.92}, "emptiest_Al_site_before_it_was_emptied": {"height_A": -1.79, "neighbours_A": {"Al": [2.83, 2.83, 2.94, 2.94, 2.94, 2.94], "Sc": [2.89, 2.89, 3.03]}, "next_atom_beyond_those_A": 3.61, "Voronoi_volume_A3": 21.4}, "nearest_atom_to_that_site_now_A": 2.14, "Cl_to_that_A": 2.14, "over_the_lowest_form_eV": {"r²SCAN+rVV10": 0.02}}, {"form": "C", "Cl": {"height_A": -1.21, "neighbours_A": {"Sc": [2.74, 2.74]}, "next_atom_beyond_those_A": 3.02, "Voronoi_volume_A3": 23.2, "from_the_nearest_Al_site_A": 0.61, "Bader_charge_e": -0.83}, "emptiest_Al_site_before_it_was_emptied": {"height_A": -1.79, "neighbours_A": {"Al": [2.83, 2.83, 2.94, 2.94, 2.94, 2.94], "Sc": [2.89, 2.89, 3.03]}, "next_atom_beyond_those_A": 3.61, "Voronoi_volume_A3": 21.4}, "nearest_atom_to_that_site_now_A": 2.62, "Cl_to_that_A": 4.92, "over_the_lowest_form_eV": {"r²SCAN+rVV10": 1.0}}], "main_hops": [{"hop": 1, "between_forms": ["one that isn't listed", "B"], "atoms_that_move_A": [["Al", 2.84], ["Al", 2.69], ["Cl", 1.1]], "Cl_at_the_top": {"height_A": -1.22, "neighbours_A": {"Sc": [2.72, 2.76, 3.27], "Al": [3.03, 3.15, 3.15, 3.23], "C": [3.09, 3.32, 3.39]}, "next_atom_beyond_those_A": 3.46, "Voronoi_volume_A3": 23.2, "Bader_charge_e": -0.83}, "top": "Its higher end, as no barrier was found between the two.", "top_over_the_lowest_form_eV": {"r²SCAN+rVV10": 1.0}}, {"hop": 2, "between_forms": ["C", "one that isn't listed"], "atoms_that_move_A": [["Cl", 1.48]], "Cl_at_the_top": {"height_A": -1.21, "neighbours_A": {"Sc": [2.74, 2.74]}, "next_atom_beyond_those_A": 3.02, "Voronoi_volume_A3": 23.2, "Bader_charge_e": -0.83}, "top": "Its higher end, as no barrier was found between the two.", "top_over_the_lowest_form_eV": {"r²SCAN+rVV10": 1.0}}, {"hop": 3, "between_forms": ["one that isn't listed", "one that isn't listed"], "atoms_that_move_A": [["Al", 2.64], ["Cl", 1.11]], "Cl_at_the_top": {"height_A": -1.29, "neighbours_A": {"Sc": [2.69, 2.83, 2.99], "Al": [2.91, 3.3, 3.34, 3.36], "C": [3.16, 3.3]}, "next_atom_beyond_those_A": 3.48, "Voronoi_volume_A3": 23.6, "Bader_charge_e": -0.84}, "top_over_the_lowest_form_eV": {"r²SCAN+rVV10": 1.03}}, {"hop": 4, "between_forms": ["B", "C"], "atoms_that_move_A": [["Al", 2.66], ["Cl", 1.11]], "Cl_at_the_top": {"height_A": -1.29, "neighbours_A": {"Sc": [2.69, 2.82, 2.99], "Al": [2.92, 3.32, 3.34, 3.37], "C": [3.16, 3.33, 3.44]}, "next_atom_beyond_those_A": 3.56, "Voronoi_volume_A3": 23.6, "Bader_charge_e": -0.84}, "top_over_its_two_ends_eV": {"r²SCAN+rVV10": [1.01, 0.03]}, "top_over_the_lowest_form_eV": {"r²SCAN+rVV10": 1.04}}], "lowest_route_along_[10-1]": {"hops_in_a_repeat": 19, "repeat_A": {"[10-1]": 8.65, "[-12-1]": 5.0}, "highest_hop": 4, "migration_barrier_eV": {"r²SCAN+rVV10": 1.04, "rev-vdW-DF2": 0.84}}, "lowest_route_along_[-12-1]": {"hops_in_a_repeat": 19, "repeat_A": {"[10-1]": 8.65, "[-12-1]": 5.0}, "highest_hop": 4, "migration_barrier_eV": {"r²SCAN+rVV10": 1.04, "rev-vdW-DF2": 0.84}}}], "result": {"in the perfect crystal": {"migration_barrier_eV": {"r²SCAN+rVV10": 1.59, "rev-vdW-DF2": 1.42, "RPBE+D4": 1.51}}, "along [10-1]": {"migration_barrier_eV": {"r²SCAN+rVV10": 1.04, "rev-vdW-DF2": 0.84}}, "along [-12-1]": {"migration_barrier_eV": {"r²SCAN+rVV10": 1.04, "rev-vdW-DF2": 0.84}}, "segregation_energy_eV_negative_if_bound": {"r²SCAN+rVV10": -2.66, "rev-vdW-DF2": -2.11, "RPBE+D4": -2.81}, "easiest_top_over_the_lowest_state_in_the_perfect_crystal_eV": {"r²SCAN+rVV10": -1.62, "rev-vdW-DF2": -1.28}, "easiest_direction_less_the_perfect_crystal_eV": {"r²SCAN+rVV10": -0.56, "rev-vdW-DF2": -0.58}, "agreement": "The methods agree on the sign. In r²SCAN+rVV10 and rev-vdW-DF2 the migration barrier is lower along the interface. They span 0.02 eV, or 3% of the largest.", "with_the_segregation_energy_counted": {"about": "That difference plus the segregation energy is the change in the activation energy of the flux that this defect carries, while it's dilute and in equilibrium with the perfect crystal. A strongly bound one soon fills its sites, and then gains less. Another defect may carry more.", "easiest_direction_less_the_perfect_crystal_eV": {"r²SCAN+rVV10": -3.22, "rev-vdW-DF2": -2.69}, "agreement": "The methods agree on the sign. In r²SCAN+rVV10 and rev-vdW-DF2 that flux has a lower activation energy along the interface. They span 0.53 eV, or 16% of the largest."}, "log10_rates": {"about": "The common logarithm of (kT/h) exp(−E/kT), per second, with that migration barrier as E. The prefactor is assumed, and entropies and correlation are left out, so it may be off by a few powers of ten. It's for a defect that is already there.", "at_100_C": {"easiest direction": {"r²SCAN+rVV10": -1.2, "rev-vdW-DF2": 1.5, "spread": 2.7}, "perfect crystal": {"r²SCAN+rVV10": -8.6, "rev-vdW-DF2": -6.3, "RPBE+D4": -7.5, "spread": 2.3}}, "at_400_C": {"easiest direction": {"r²SCAN+rVV10": 5.4, "rev-vdW-DF2": 6.9, "spread": 1.5}, "perfect crystal": {"r²SCAN+rVV10": 1.2, "rev-vdW-DF2": 2.5, "RPBE+D4": 1.8, "spread": 1.3}}}}, "structures": {"of": "Cl in place of Al, with one Al vacancy, at the interface, relaxed in r²SCAN+rVV10", "cell_A": [[8.6554, 4.9972, 0.0], [-8.6554, 4.9972, 0.0], [0.0, 0.0, 22.6063]], "interface_at_z_A": 11.3, "symbols": "Sc Sc Sc C C C C C C C C C C C C C C C C C C C C C C C C C C C C C C C C Al Al Al Al Al Al Al Al Al Sc Sc Sc Sc Sc Sc Sc Sc Sc Sc Sc Sc Sc Sc Sc C C C C C C C C C C C C C C C C C C C C C C C C C C C C C C C C Al Al Al Al Al Al Al Al Al Al Al Al Al Al Al Al Al Al Al Al Al Al Al Al Al Al Al Al Al Al Al Al Al Al Al Al Al Al Al Al Al Al Al Cl", "lowest_form_A": [[7.92, 4.58, 20.22], [5.04, -0.42, 20.22], [2.15, 4.58, 20.22], [6.48, 3.74, 16.47], [5.76, 2.49, 16.47], [4.32, 4.99, 16.45], [3.6, 3.74, 16.47], [4.32, 2.49, 16.47], [3.6, 1.25, 16.48], [2.15, 6.24, 16.47], [1.43, 4.99, 16.48], [2.15, 3.74, 16.48], [1.43, 2.49, 16.48], [2.15, 1.24, 16.47], [1.43, -0.0, 16.48], [8.65, 2.49, 16.48], [7.92, 1.24, 16.48], [8.64, -0.0, 16.48], [7.92, -1.25, 16.47], [8.65, -2.5, 16.47], [7.92, -3.75, 16.47], [8.65, 4.99, 16.48], [7.92, 3.74, 16.48], [6.48, 1.25, 16.48], [5.76, -0.01, 16.48], [6.48, -1.26, 16.47], [5.76, -2.5, 16.45], [6.48, 6.24, 16.45], [5.76, 4.99, 16.45], [4.32, -0.01, 16.48], [3.6, -1.26, 16.47], [4.32, 7.49, 16.45], [3.6, 6.24, 16.45], [2.15, 8.74, 16.47], [1.43, 7.49, 16.47], [0.74, 2.06, 20.08], [2.15, -0.39, 20.08], [6.46, -2.94, 20.09], [6.51, 2.06, 20.08], [7.93, -0.39, 20.08], [3.57, 2.06, 20.08], [3.62, 7.06, 20.09], [5.04, 4.61, 20.09], [0.69, 7.06, 20.08], [2.15, 7.91, 22.58], [7.93, -2.08, 22.58], [5.04, 2.92, 22.6], [5.04, 6.24, 2.31], [2.15, 1.25, 2.32], [7.92, 1.25, 2.31], [7.93, 4.59, 4.68], [5.03, -0.42, 4.68], [2.14, 4.59, 4.69], [2.15, 7.92, 6.96], [7.92, -2.07, 6.97], [5.03, 2.9, 7.21], [5.08, 6.3, 9.4], [2.36, 1.39, 9.43], [7.86, 1.36, 9.39], [6.49, 3.75, 13.14], [5.04, 3.74, 13.13], [4.32, 4.99, 13.12], [2.88, 5.0, 13.12], [4.32, 2.5, 13.13], [2.88, 2.5, 13.12], [2.16, 6.24, 13.14], [0.72, 6.24, 13.15], [2.16, 3.75, 13.13], [0.72, 3.74, 13.14], [2.16, 1.25, 13.12], [0.72, 1.25, 13.13], [8.65, 2.5, 13.15], [7.21, 2.5, 13.14], [8.65, -0.0, 13.15], [7.21, -0.0, 13.15], [8.65, -2.5, 13.15], [7.21, -2.5, 13.15], [8.65, 4.99, 13.14], [7.21, 4.99, 13.14], [6.49, 1.25, 13.14], [5.04, 1.25, 13.14], [6.49, -1.25, 13.15], [5.05, -1.25, 13.14], [6.49, 6.24, 13.13], [5.04, 6.24, 13.12], [4.32, -0.0, 13.14], [2.88, -0.0, 13.13], [4.32, 7.5, 13.13], [2.88, 7.49, 13.14], [2.16, 8.74, 13.14], [0.72, 8.74, 13.14], [3.58, 0.43, 22.52], [5.04, -2.11, 22.52], [0.73, 0.43, 22.52], [0.69, 5.42, 22.52], [2.15, 2.89, 22.53], [6.5, 0.43, 22.52], [6.46, 5.42, 22.52], [7.92, 2.89, 22.52], [3.62, 5.43, 22.52], [6.47, -1.24, 2.31], [7.92, -3.75, 2.3], [3.59, -1.24, 2.31], [3.59, 3.75, 2.33], [5.03, 1.25, 2.32], [0.71, 3.75, 2.31], [0.7, 8.75, 2.3], [2.15, 6.24, 2.31], [6.47, 3.75, 2.33], [0.72, 2.08, 4.68], [2.15, -0.4, 4.68], [6.48, -2.91, 4.65], [6.46, 2.1, 4.7], [7.91, -0.39, 4.68], [3.61, 2.1, 4.7], [3.61, 7.07, 4.68], [5.03, 4.57, 4.71], [0.71, 7.09, 4.66], [3.6, 0.41, 7.06], [5.04, -2.07, 7.05], [0.68, 0.41, 7.15], [0.7, 5.44, 7.06], [2.15, 2.94, 7.08], [6.47, 0.4, 7.06], [6.44, 5.44, 7.03], [7.93, 2.93, 7.04], [3.56, 5.4, 7.11], [6.51, -1.23, 9.45], [8.08, -3.54, 9.6], [3.65, -1.25, 9.44], [2.13, 6.32, 9.47], [0.7, 3.88, 9.47], [0.89, 8.82, 9.57], [6.94, 4.1, 9.33], [5.28, 2.52, 9.96]], "top_of_the_easiest_route_A": [[7.92, 4.58, 20.22], [5.04, -0.42, 20.22], [2.15, 4.58, 20.22], [6.48, 3.74, 16.47], [5.76, 2.49, 16.47], [4.32, 4.99, 16.45], [3.6, 3.74, 16.47], [4.32, 2.49, 16.47], [3.6, 1.25, 16.48], [2.15, 6.24, 16.47], [1.43, 4.99, 16.48], [2.15, 3.74, 16.48], [1.43, 2.49, 16.48], [2.15, 1.24, 16.47], [1.43, -0.0, 16.48], [8.65, 2.49, 16.48], [7.92, 1.24, 16.48], [8.64, -0.0, 16.48], [7.92, -1.25, 16.47], [8.65, -2.5, 16.47], [7.92, -3.75, 16.47], [8.65, 4.99, 16.48], [7.92, 3.74, 16.48], [6.48, 1.25, 16.48], [5.76, -0.01, 16.48], [6.48, -1.26, 16.47], [5.76, -2.5, 16.45], [6.48, 6.24, 16.45], [5.76, 4.99, 16.45], [4.32, -0.01, 16.48], [3.6, -1.26, 16.47], [4.32, 7.49, 16.45], [3.6, 6.24, 16.45], [2.15, 8.74, 16.47], [1.43, 7.49, 16.47], [0.74, 2.06, 20.08], [2.15, -0.39, 20.08], [6.46, -2.94, 20.09], [6.51, 2.06, 20.08], [7.93, -0.39, 20.08], [3.57, 2.06, 20.08], [3.62, 7.06, 20.09], [5.04, 4.61, 20.09], [0.69, 7.06, 20.08], [2.15, 7.92, 22.59], [7.92, -2.08, 22.59], [5.04, 2.92, 22.58], [5.04, 6.26, 2.32], [2.14, 1.25, 2.31], [7.92, 1.25, 2.31], [7.91, 4.58, 4.68], [5.02, -0.4, 4.66], [2.16, 4.6, 4.68], [2.16, 7.89, 7.04], [7.91, -2.02, 7.27], [5.07, 2.93, 6.96], [5.19, 6.41, 9.46], [2.2, 1.34, 9.35], [7.85, 1.03, 9.42], [6.48, 3.74, 13.13], [5.04, 3.74, 13.13], [4.32, 4.99, 13.11], [2.88, 4.99, 13.11], [4.32, 2.49, 13.13], [2.88, 2.49, 13.11], [2.16, 6.24, 13.11], [0.71, 6.24, 13.11], [2.15, 3.74, 13.12], [0.71, 3.74, 13.12], [2.15, 1.24, 13.11], [0.71, 1.24, 13.11], [8.65, 2.49, 13.13], [7.2, 2.49, 13.14], [8.65, -0.01, 13.12], [7.2, -0.01, 13.14], [8.65, -2.5, 13.12], [7.2, -2.5, 13.14], [8.65, 4.99, 13.13], [7.21, 4.99, 13.13], [6.48, 1.24, 13.14], [5.04, 1.24, 13.14], [6.48, -1.25, 13.15], [5.04, -1.25, 13.13], [6.48, 6.24, 13.12], [5.04, 6.24, 13.1], [4.32, -0.0, 13.13], [2.88, -0.01, 13.11], [4.32, 7.49, 13.1], [2.88, 7.49, 13.1], [2.15, 8.74, 13.12], [0.71, 8.74, 13.12], [3.57, 0.43, 22.52], [5.04, -2.11, 22.52], [0.73, 0.43, 22.52], [0.69, 5.43, 22.52], [2.15, 2.89, 22.52], [6.51, 0.43, 22.52], [6.46, 5.43, 22.52], [7.92, 2.89, 22.52], [3.62, 5.43, 22.52], [6.48, -1.25, 2.32], [7.92, -3.74, 2.32], [3.59, -1.25, 2.32], [3.59, 3.76, 2.31], [5.04, 1.25, 2.3], [0.7, 3.75, 2.33], [0.7, 8.76, 2.31], [2.15, 6.24, 2.31], [6.48, 3.76, 2.31], [0.68, 2.1, 4.7], [2.13, -0.4, 4.68], [6.5, -2.89, 4.71], [6.5, 2.08, 4.67], [7.91, -0.44, 4.69], [3.6, 2.1, 4.63], [3.61, 7.08, 4.7], [5.04, 4.61, 4.68], [0.71, 7.09, 4.67], [3.59, 0.43, 7.02], [5.01, -2.08, 7.03], [0.7, 0.41, 7.06], [0.64, 5.46, 7.0], [2.18, 2.87, 6.96], [6.42, 0.44, 7.01], [6.51, 5.44, 7.1], [7.94, 2.94, 7.11], [3.58, 5.37, 7.16], [5.01, 1.29, 9.42], [3.6, -1.11, 9.38], [3.94, 3.74, 9.6], [6.6, 3.73, 9.51], [1.42, 4.16, 9.23], [-0.58, 10.98, 9.45], [0.72, 8.68, 9.46], [6.89, -1.4, 10.02]]}, "notes_on_the_results": {"doubts": ["For Cl in place of Al, with one Al vacancy, at the interface: in this narrow cell it can travel through its periodic image, by a closed row of displaced atoms or by leaving a part of itself behind, which is no lone defect's route. Such forms, and the hops whose proposed paths do so, were set aside. ", "For Cl in place of Al, with one Al vacancy, at the interface: in RPBE+D4, the point that the search took for its top along [10-1] lies under its lowest form or another point of that route, so no barrier is given, nor any value that this route might decide.", "For Cl in place of Al, with one Al vacancy, at the interface: in RPBE+D4, the point that the search took for its top along [-12-1] lies under its lowest form or another point of that route, so no barrier is given, nor any value that this route might decide."]}, "run_times": ["r²SCAN+rVV10 stresses of the perfect crystal, for its lattice, in the DFT code (4 atoms): 7 s on 16 vCPUs (AMD EPYC).", "search for forms and paths on the learned potential PET-MAD, 2 runs (135 atoms): 1,433 to 4,684 s each on 16 vCPUs (AMD EPYC).", "r²SCAN+rVV10 relaxations of forms, paths and saddles in the DFT code, 5 runs (107 to 135 atoms): 97 to 1,094 s each on 8 vCPUs (AMD EPYC 9755).", "force constants on the learned potential PET-MAD, from which DFT's optimiser starts, 10 runs (135 atoms): 44 to 417 s each on 8 vCPUs (AMD EPYC, Intel Xeon).", "r²SCAN+rVV10 relaxations of forms, paths and saddles in the DFT code, 17 runs (135 atoms): 9 to 150 s each on one H100.", "search for forms and paths on the learned potential PET-MAD, 20 runs (107 to 135 atoms): 2 to 1,368 s each on 8 vCPUs (AMD EPYC, Intel Xeon).", "r²SCAN+rVV10 single point, with a search for lower electronic states, in the DFT code, 6 runs (135 atoms): 25 to 30 s each on one H100.", "rev-vdW-DF2 stresses of the perfect crystal, for its lattice, in the DFT code (4 atoms): 7 s on 16 vCPUs (AMD EPYC).", "rev-vdW-DF2 single point, with a search for lower electronic states, in the DFT code, 4 runs (135 atoms): 18 to 21 s each on one H100.", "RPBE+D4 stresses of the perfect crystal, for its lattice, in the DFT code (4 atoms): 8 s on 16 vCPUs (AMD EPYC).", "RPBE+D4 single point, with a search for lower electronic states, in the DFT code, 4 runs (135 atoms): 17 to 18 s each on one H100.", "r²SCAN+rVV10 single point, with a search for lower electronic states, in the DFT code (136 atoms): 237 s on 16 vCPUs (AMD EPYC).", "rev-vdW-DF2 single point, with a search for lower electronic states, in the DFT code (136 atoms): 17 s on one H200.", "RPBE+D4 single point, with a search for lower electronic states, in the DFT code (136 atoms): 14 s on one H200.", "r²SCAN+rVV10 single point, with a search for lower electronic states, in the DFT code, 4 runs (107 to 108 atoms): 185 to 420 s each on 8 vCPUs (AMD EPYC, AMD EPYC 9755).", "rev-vdW-DF2 single point, with a search for lower electronic states, in the DFT code, 3 runs (107 to 108 atoms): 97 to 216 s each on 8 vCPUs (AMD EPYC, AMD EPYC 9755).", "RPBE+D4 single point, with a search for lower electronic states, in the DFT code, 3 runs (107 to 108 atoms): 90 to 130 s each on 8 vCPUs (AMD EPYC, AMD EPYC 9755)."]}